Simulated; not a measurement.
{"formula": "C16H14N4O2", "space_group": "P-1", "property": "electric field gradients and quadrupole couplings", "method": {"name": "r²SCAN+rVV10", "program": "dft", "known_error": "In our tests on 74 crystals, 83 quadrupole couplings of various elements lay typically 10% from the measured ones, and within 25% four times in five, though small ones can be far off."}, "notes": ["The gradients are for atoms at rest. Vzz is the tensor's principal value of largest size. A coupling is the size of eQVzz/h, for the isotope's tabulated quadrupole moment Q (Stone, IAEA, INDC(NDS)-0833, 2021). A site's number counts its element's sites in the structure's order.", "Our tests had no ²H, and no ¹⁴N in a molecule. Where water or a CH₃, NH₃ or NH₄ group turns, a measured coupling is an average, and can be far smaller."], "caution": "Some of these results are doubtful; see the notes after them.", "values": {"sites": {"C1": {"Vzz_1e21_V_per_m2": 0.93, "asymmetry": 0.06}, "C2": {"Vzz_1e21_V_per_m2": 2.98, "asymmetry": 0.18}, "C3": {"Vzz_1e21_V_per_m2": 1.27, "asymmetry": 0.46}, "C4": {"Vzz_1e21_V_per_m2": -3.55, "asymmetry": 0.23}, "C5": {"Vzz_1e21_V_per_m2": 2.93, "asymmetry": 0.67}, "C6": {"Vzz_1e21_V_per_m2": 3.25, "asymmetry": 0.21}, "C7": {"Vzz_1e21_V_per_m2": -3.54, "asymmetry": 0.24}, "C8": {"Vzz_1e21_V_per_m2": 1.34, "asymmetry": 0.45}, "C9": {"Vzz_1e21_V_per_m2": 3.31, "asymmetry": 0.11}, "C10": {"Vzz_1e21_V_per_m2": 3.16, "asymmetry": 0.68}, "C11": {"Vzz_1e21_V_per_m2": -2.92, "asymmetry": 0.82}, "C12": {"Vzz_1e21_V_per_m2": -2.88, "asymmetry": 0.82}, "C13": {"Vzz_1e21_V_per_m2": 3.24, "asymmetry": 0.7}, "C14": {"Vzz_1e21_V_per_m2": 3.23, "asymmetry": 0.1}, "C15": {"Vzz_1e21_V_per_m2": 3.26, "asymmetry": 0.17}, "C16": {"Vzz_1e21_V_per_m2": 3.18, "asymmetry": 0.74}, "H1": {"Vzz_1e21_V_per_m2": 2.91, "asymmetry": 0.1, "isotope": "2H", "quadrupole_coupling_size_MHz": 0.201, "highest_NQR_line_MHz": 0.156}, "H2": {"Vzz_1e21_V_per_m2": 2.89, "asymmetry": 0.06, "isotope": "2H", "quadrupole_coupling_size_MHz": 0.2, "highest_NQR_line_MHz": 0.153}, "H3": {"Vzz_1e21_V_per_m2": 2.8, "asymmetry": 0.07, "isotope": "2H", "quadrupole_coupling_size_MHz": 0.193, "highest_NQR_line_MHz": 0.148}, "H4": {"Vzz_1e21_V_per_m2": 2.81, "asymmetry": 0.04, "isotope": "2H", "quadrupole_coupling_size_MHz": 0.194, "highest_NQR_line_MHz": 0.147}, "H5": {"Vzz_1e21_V_per_m2": 2.91, "asymmetry": 0.04, "isotope": "2H", "quadrupole_coupling_size_MHz": 0.201, "highest_NQR_line_MHz": 0.153}, "H6": {"Vzz_1e21_V_per_m2": 2.74, "asymmetry": 0.07, "isotope": "2H", "quadrupole_coupling_size_MHz": 0.189, "highest_NQR_line_MHz": 0.146}, "H7": {"Vzz_1e21_V_per_m2": 2.91, "asymmetry": 0.08, "isotope": "2H", "quadrupole_coupling_size_MHz": 0.201, "highest_NQR_line_MHz": 0.155}, "H8": {"Vzz_1e21_V_per_m2": 2.35, "asymmetry": 0.17, "isotope": "2H", "quadrupole_coupling_size_MHz": 0.163, "highest_NQR_line_MHz": 0.129}, "H9": {"Vzz_1e21_V_per_m2": 2.37, "asymmetry": 0.17, "isotope": "2H", "quadrupole_coupling_size_MHz": 0.164, "highest_NQR_line_MHz": 0.13}, "H10": {"Vzz_1e21_V_per_m2": 2.95, "asymmetry": 0.1, "isotope": "2H", "quadrupole_coupling_size_MHz": 0.204, "highest_NQR_line_MHz": 0.158}, "H11": {"Vzz_1e21_V_per_m2": 2.71, "asymmetry": 0.07, "isotope": "2H", "quadrupole_coupling_size_MHz": 0.188, "highest_NQR_line_MHz": 0.144}, "H12": {"Vzz_1e21_V_per_m2": 2.9, "asymmetry": 0.04, "isotope": "2H", "quadrupole_coupling_size_MHz": 0.2, "highest_NQR_line_MHz": 0.152}, "H13": {"Vzz_1e21_V_per_m2": 2.91, "asymmetry": 0.03, "isotope": "2H", "quadrupole_coupling_size_MHz": 0.201, "highest_NQR_line_MHz": 0.152}, "H14": {"Vzz_1e21_V_per_m2": 2.69, "asymmetry": 0.07, "isotope": "2H", "quadrupole_coupling_size_MHz": 0.186, "highest_NQR_line_MHz": 0.142}, "O1": {"Vzz_1e21_V_per_m2": 14.4, "asymmetry": 0.57, "isotope": "17O", "quadrupole_coupling_size_MHz": 8.89, "highest_NQR_line_MHz": 2.52}, "O2": {"Vzz_1e21_V_per_m2": 14.3, "asymmetry": 0.59, "isotope": "17O", "quadrupole_coupling_size_MHz": 8.87, "highest_NQR_line_MHz": 2.51}, "N1": {"Vzz_1e21_V_per_m2": -11.1, "asymmetry": 0.41, "Vzz_axis": "at 58° to its shortest bond (to N)", "isotope": "14N", "quadrupole_coupling_size_MHz": 5.51, "highest_NQR_line_MHz": 4.7}, "N2": {"Vzz_1e21_V_per_m2": -8.72, "asymmetry": 0.29, "Vzz_axis": "at 59° to its shortest bond (to C)", "isotope": "14N", "quadrupole_coupling_size_MHz": 4.31, "highest_NQR_line_MHz": 3.54}, "N3": {"Vzz_1e21_V_per_m2": -11.1, "asymmetry": 0.42, "Vzz_axis": "at 57° to its shortest bond (to N)", "isotope": "14N", "quadrupole_coupling_size_MHz": 5.46, "highest_NQR_line_MHz": 4.67}, "N4": {"Vzz_1e21_V_per_m2": -8.62, "asymmetry": 0.28, "Vzz_axis": "at 59° to its shortest bond (to C)", "isotope": "14N", "quadrupole_coupling_size_MHz": 4.26, "highest_NQR_line_MHz": 3.49}}}, "structure": {"cell": {"a": 7.733, "b": 9.515, "c": 10.647, "alpha": 92.34, "beta": 107.26, "gamma": 113.95}, "sites": [["C", "2i", 0.0061, 0.3098, 0.1169], ["C", "2i", 0.0578, 0.3887, 0.3831], ["C", "2i", 0.1257, 0.6426, 0.7143], ["C", "2i", 0.1522, 0.685, 0.8486], ["C", "2i", 0.1718, 0.097, 0.869], ["C", "2i", 0.1769, 0.0453, 0.7475], ["C", "2i", 0.1889, 0.3411, 0.216], ["C", "2i", 0.2151, 0.3804, 0.3507], ["C", "2i", 0.2106, 0.7898, 0.3565], ["C", "2i", 0.2442, 0.7466, 0.2434], ["C", "2i", 0.2575, 0.1582, 0.6747], ["C", "2i", 0.2693, 0.9475, 0.3994], ["C", "2i", 0.3071, 0.3549, 0.8462], ["C", "2i", 0.3213, 0.3152, 0.7241], ["C", "2i", 0.3626, 0.0568, 0.3286], ["C", "2i", 0.3902, 1.0026, 0.2169], ["H", "2i", -0.0122, 0.2804, 0.0132], ["H", "2i", 0.0788, 0.4185, 0.4877], ["H", "2i", 0.116, 0.0137, 0.9308], ["H", "2i", 0.1255, 0.9223, 0.7115], ["H", "2i", 0.1397, 0.7034, 0.4106], ["H", "2i", 0.1984, 0.6243, 0.2063], ["H", "2i", 0.2502, 0.6396, 0.6889], ["H", "2i", 0.3001, 0.3033, 0.085], ["H", "2i", 0.3388, 0.7702, 0.0303], ["H", "2i", 0.3552, 0.4005, 0.4275], ["H", "2i", 0.3562, 0.4762, 0.8885], ["H", "2i", 0.3872, 0.4048, 0.6707], ["H", "2i", 0.4097, 0.1802, 0.3588], ["H", "2i", 0.4613, 0.0836, 0.1585], ["O", "2i", 0.333, 0.7214, 0.9424], ["O", "2i", 0.3424, 0.3345, 0.185], ["N", "2i", 0.2283, 0.9825, 0.5146], ["N", "2i", 0.2367, 0.2482, 0.9186], ["N", "2i", 0.2924, 0.1257, 0.556], ["N", "2i", 0.3316, 0.8503, 0.1743]], "relaxed_in": "r²SCAN+rVV10", "starting_structure": "a measured one from the Crystallography Open Database"}, "ground_state": {"method": "r²SCAN+rVV10", "program": "dft", "energy_above_hull_meV_per_atom": 262, "magnetic_order": "none"}, "notes_on_the_results": {"notes": ["By Löwdin's projections, N1's p orbital along the axis of Vzz holds 1.55 electrons, and the two across it 1.05 each on average; N2's p orbital along the axis of Vzz holds 1.56 electrons, and the two across it 1.16 each on average; N3's p orbital along the axis of Vzz holds 1.55 electrons, and the two across it 1.05 each on average. These counts move charge from anions to cations, so they compare only between sites with like neighbours, and to about 0.03 electron. In our tests such counts followed large changes of a gradient, but not always those of about 10%.", "Where the asymmetry is near 1, Vzz's sign and axis say little.", "The remaining notes are on the crystal's structure and ground state.", "Its volume ends 9% smaller than in the measured structure from which it began. The calculation leaves out thermal and zero-point expansion.", "In our tests on crystals of molecules, so narrow a gap in r²SCAN+rVV10 was typically 25 to 40% narrower than HSE06's, which may itself be too narrow."]}, "run_times": {"this_property": ["r²SCAN+rVV10 single point with electric field gradients (72 atoms, 60 k-points): 49 s on 16 vCPUs (Intel Xeon).", "r²SCAN+rVV10 single point (72 atoms, 60 k-points): 53 s on 16 vCPUs (Intel Xeon).", "Together these used 27 vCPU-minutes."]}}